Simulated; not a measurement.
{"formula": "La6C2O3N", "space_group": "C2/m", "property": "orbital make-up of the electronic states", "method": {"name": "r²SCAN, with Löwdin's projections of the states", "program": "our DFT code", "known_error": "In our tests on 61 crystals, our DFT code and VASP agreed within 0.05 eV on a centre and 1 point on a share nine times in ten, but another choice of orbitals often changes a share by 10 to 60% of itself, and typically moves a centre by 0.1 eV, or by 0.3 for an early metal's d and 0.7 for a metal's p."}, "notes": ["Our DFT code projects the states on free atoms' orbitals, made orthogonal by Löwdin's method, and our own script averages over energy, so counts and shares are approximate.", "A shell's centre is the mean energy of the middle 80% of its filled states, over all its element's atoms, and its marks are the means around their 10% and 90% points. Its count includes its share of the bonds, so a formally empty shell has one too.", "What a shell has below the lowest energy that is counted, as in the 2s bands of N, O and F, is left out, so its count can be short.", "Energies are from the Fermi level, and states are counted down to −12 eV. A shell may have gaps between its marks, so its centre is a mean and needn't be a level. Weight in a distant band can pull a mark far out, and the centre too.", "Densities of states are of both spins, and are converged to about 5%, except beside narrow peaks and in dips. Those at the Fermi level are averaged over about 0.1 eV, so beside a steep edge they take in its tail.", "The rest of the states lies in shells that aren't named, such as most elements' outer s, or in no orbital, as between the atoms. Most metals' empty p shells aren't projected on, so their neighbours' counts and shares take in part of that weight.", "The d shell of La is wide enough to take in part of the neighbours' states, so its weight in the filled states and at the Fermi level can be too high.", "The f shell of La is empty in the free atom, so its count is mixed in from other states, and its weight in the filled states and at the Fermi level depends much on the projection."], "structure": {"cell": {"a": 6.522, "b": 11.305, "c": 6.471, "beta": 109.68}, "sites": [["La", "4i", 0.2505, 0, 0.2446], ["La", "8j", 0.2483, 0.3343, 0.2472], ["C", "4g", 0, 0.1657, 0], ["O", "2c", 0, 0, 0.5], ["O", "4h", 0, 0.3291, 0.5], ["N", "2b", 0, 0.5, 0]], "relaxed_in": "r²SCAN", "starting_structure": "a calculated one from the Alexandria database"}, "values": {"filled_shells": {"La 5d": {"electrons_per_atom": 1.6, "centre_eV": -2.45, "lower_mark_eV": -6.1, "upper_mark_eV": -0.7}, "La 4f": {"electrons_per_atom": 0.2, "centre_eV": -2.26, "lower_mark_eV": -5.1, "upper_mark_eV": -0.8}, "C 2p": {"electrons_per_atom": 3.1, "centre_eV": -1.15, "lower_mark_eV": -1.6, "upper_mark_eV": -0.9}, "O 2p": {"electrons_per_atom": 4.8, "centre_eV": -4.35, "lower_mark_eV": -4.6, "upper_mark_eV": -3.5}, "N 2p": {"electrons_per_atom": 4.0, "centre_eV": -2.36, "lower_mark_eV": -3.0, "upper_mark_eV": -2.0}}, "states_at_the_fermi_level_per_eV_per_atom": 0.18, "mean_states_per_eV_per_atom_in_ranges_from_the_fermi_level": {"−1.5 to 0 eV": 0.7, "−0.3 to 0 eV": 0.15, "0 to 0.3 eV": 0.21, "0 to 1.5 eV": 0.36}, "shares_at_the_fermi_level_percent": {"La 5d": 77, "La 4f": 9, "C 2p": 7, "O 2p": 4, "N 2p": 1, "the rest": 2}, "states_at_the_fermi_level_per_eV_per_atom_of_its_element": {"La 5d": 0.27, "La 4f": 0.031, "C 2p": 0.077, "O 2p": 0.025, "N 2p": 0.028}}, "ground_state": {"method": "r²SCAN", "program": "our DFT code", "energy_above_hull_meV_per_atom": 29, "magnetic_order": "none"}, "notes_on_the_results": {"notes": ["Within 1.5 eV of the Fermi level the density of states, per eV and atom and averaged over about 0.1 eV, is highest (1.68) at −1.00 eV. It stays above half of that from −1.48 to −0.83 eV. Within 1.5 eV of the Fermi level it is lowest (0.067) at −0.65 eV."]}, "run_times": {"this_property": ["Our DFT code, r²SCAN single point with density of states (12 atoms, 294 k-points, 1,584-point k-mesh for the density of states): 37 s on 16 vCPUs (AMD EPYC)."]}}